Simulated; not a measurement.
{"formula": "CrFe6Ge", "space_group": "P4/mmm", "property": "magnetic ground state among collinear orders", "method": {"name": "r²SCAN", "program": "dft", "known_error": "On metals of V to Ni other than oxides and halides in our tests, it told rightly whether a magnet has a net moment or is an antiferromagnet in 82 of 96, made strong magnets' net moments 14% too large on average, and gave moments to 13 of 22 that have no magnetic order. Its competing phases and elements may have used any of our builds. Put on one zero, their energies agreed within 0.13 meV per atom in nine of ten, but about one magnetic run in fifty ended in another state."}, "notes": ["The moments are spins alone, and a site's is that within a sphere whose radius is about 0.4 of its atom's shortest bond.", "A label such as Fe1 counts that element's sites, in the structure's order.", "Moments that are too large can reverse the polarisation's sign, as they do in iron.", "r²SCAN puts the magnetic metals Cr, Fe and Co too low in energy beside many of their compounds, so one that has been made can seem unstable, most of all where that element is among its competing phases.", "In our tests r²SCAN made most magnetic metals' net moments too large, a few by over half. A weak moment can be several times too large, and even a large one may not be real."], "caution": "Some of these results are doubtful; see the notes after them.", "values": {"magnetic_order": "ferrimagnetic", "kind_of_order_is_decided_in_this_method": true, "net_moment_μB_per_formula_unit": 12.11, "magnetisation_T": 1.47, "site_moments_μB": {"Cr": -2.5, "Fe1": 2.73, "Fe2": 2.58, "Fe3": 2.54, "Ge": -0.07}, "spin_polarisation_at_fermi_level_percent": -58, "list_of_orders": [{"order": "the ground state's order (spins opposed in all of the Cr–Fe3 pairs at 2.48 Å, none of the Fe1–Fe3 pairs at 2.50 Å and all of the Cr–Fe1 pairs at 2.88 Å)", "energy_meV_per_magnetic_atom": 0}, {"order": "spins opposed in 3/4 of the Cr–Fe3 pairs at 2.48 Å, 1/4 of the Fe1–Fe3 pairs at 2.50 Å and all of the Cr–Fe1 pairs at 2.88 Å", "energy_meV_per_magnetic_atom": 85}, {"order": "spins opposed in half of the Cr–Fe3 pairs at 2.48 Å, none of the Fe1–Fe3 pairs at 2.50 Å and half of the Cr–Fe1 pairs at 2.88 Å (1.6 μB on Cr)", "energy_meV_per_magnetic_atom": 99}]}, "structure": {"cell": {"a": 4.116, "c": 5.65}, "sites": [["Cr", "1a", 0, 0, 0], ["Fe", "1b", 0, 0, 0.5], ["Fe", "1c", 0.5, 0.5, 0], ["Fe", "4i", 0, 0.5, 0.2493], ["Ge", "1d", 0.5, 0.5, 0.5]], "relaxed_in": "r²SCAN", "starting_structure": "a calculated one from the Open Quantum Materials Database"}, "ground_state": {"method": "r²SCAN", "program": "dft", "energy_above_hull_meV_per_atom": 116}, "notes_on_the_results": {"notes": ["By their coarse meshes of k-points, the list's energies can be several meV off.", "The polarisation is averaged over about 0.1 eV, and is negative since it favours the minority spin.", "Spins are opposed in all of the Cr–Fe3 pairs at 2.49 Å and in none of the Fe2–Fe3 pairs at 2.49 Å.", "This is the lowest state found from 37 collinear starts. The list's distances and energies, per Cr or Fe atom, are from rougher runs with fewer k-points, on the structure to which parallel spins first relaxed. Some spins of a parallel start turned over by themselves, so there is no relaxed parallel state to compare with. The list leaves out further states, from +165 up."]}}